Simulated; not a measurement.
{"formula": "Ti3PdC2", "space_group": "P6_3/mmc", "property": "orbital make-up of the electronic states", "method": {"name": "r²SCAN, with Löwdin's projections of the states", "program": "our DFT code", "known_error": "In our tests on 61 crystals, our DFT code and VASP agreed within 0.05 eV on a centre and 1 point on a share nine times in ten, but another choice of orbitals often changes a share by 10 to 60% of itself, and typically moves a centre by 0.1 eV, or by 0.3 for an early metal's d and 0.7 for a metal's p."}, "notes": ["Our DFT code projects the states on free atoms' orbitals, made orthogonal by Löwdin's method, and our own script averages over energy, so counts and shares are approximate.", "A shell's centre is the mean energy of the middle 80% of its filled states, over all its element's atoms, and its marks are the means around their 10% and 90% points. Its count includes its share of the bonds, so a formally empty shell has one too.", "Energies are from the Fermi level, and states are counted down to −12 eV, or −17 for Ti 3d and C 2p. A shell may have gaps between its marks, so its centre is a mean and needn't be a level. Weight in a distant band can pull a mark far out, and the centre too.", "Densities of states are of both spins, and are converged to about 5%, except beside narrow peaks and in dips. Those at the Fermi level are averaged over about 0.1 eV, so beside a steep edge they take in its tail.", "The rest of the states lies in shells that aren't named, such as most elements' outer s, or in no orbital, as between the atoms. Most metals' empty p shells aren't projected on, so their neighbours' counts and shares take in part of that weight."], "structure": {"cell": {"a": 3.053, "c": 18.059}, "sites": [["Ti", "2a", 0, 0, 0], ["Ti", "4f", "1/3", "2/3", 0.1331], ["Pd", "2b", 0, 0, 0.25], ["C", "4f", "1/3", "2/3", 0.5718]], "relaxed_in": "r²SCAN", "starting_structure": "a calculated one, made by putting other elements into a structure from the Materials Project or the Crystallography Open Database and relaxing it with the learned potential PET-OMat"}, "values": {"filled_shells": {"Ti 3d": {"electrons_per_atom": 2.8, "centre_eV": -2.89, "lower_mark_eV": null, "upper_mark_eV": -0.4}, "Pd 4d": {"electrons_per_atom": 9.3, "centre_eV": -3.5, "lower_mark_eV": -4.6, "upper_mark_eV": -2.0}, "C 2p": {"electrons_per_atom": 3.4, "centre_eV": -3.51, "lower_mark_eV": -5.2, "upper_mark_eV": -2.2}}, "states_at_the_fermi_level_per_eV_per_atom": 0.73, "mean_states_per_eV_per_atom_in_ranges_from_the_fermi_level": {"−1.5 to 0 eV": 0.34, "−0.3 to 0 eV": 0.47, "0 to 0.3 eV": 0.75, "0 to 1.5 eV": 0.61}, "shares_at_the_fermi_level_percent": {"Ti 3d": 68, "Pd 4d": 7, "C 2p": 5, "the rest": 20}, "states_at_the_fermi_level_per_eV_per_atom_of_its_element": {"Ti 3d": 1.0, "Pd 4d": 0.29, "C 2p": 0.1}}, "ground_state": {"method": "r²SCAN", "program": "our DFT code", "energy_above_hull_meV_per_atom": 25, "magnetic_order": "none"}, "notes_on_the_results": {"notes": ["Part of Ti 3d lies far down, among the s bands, which pull its lower mark down to −7.2 eV, so that isn't given as a value.", "Within 1.5 eV of the Fermi level the density of states, per eV and atom and averaged over about 0.1 eV, is highest (1.20) at +1.40 eV. Within 1.5 eV of the Fermi level it is lowest (0.17) at −1.30 eV."]}, "run_times": {"this_property": ["Our DFT code, r²SCAN single point with density of states (12 atoms, 507 k-points, 2,500-point k-mesh for the density of states): 14 s on 16 vCPUs (AMD EPYC)."]}}